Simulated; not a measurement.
{"material": "amorphous Al₇₉Si₂₁ oxide", "family": "silicate glasses and oxynitrides", "design": {"base": "Al", "second": "Si", "second_percent": 21, "third": null, "third_percent": 0, "fourth": null, "fourth_percent": 0, "nitrogen": 0}, "nominal_atomic_percent": {"Al": 30.33, "O": 61.61, "Si": 8.06}, "method": "One cell of this glass, which learned potentials quenched from the melt and DFT then relaxed. One cell's values scatter about the glass's. Springs kept the hot anions from pairing. So fast a quench leaves more disorder than a real glass has, and the composition may really crystallise or unmix. VASP then calculated the cells in r²SCAN+rVV10 at one k-point, without spin. A cell counts as relaxed if no force is over 0.15 eV/Å. A learned potential proposes how the ions follow a strain or a field, and directions in which it slides are pinned. That can leave one cell's modulus a fifth too high. The moduli are Voigt's averages, an upper bound. Neighbours are counted within 1.32 times the cation's usual distance to its three nearest anions, and their means are over the cations. The mean bond length averages each kind of bond's median. The formation energy is from the elements' crystals and molecules, whose runs had their own cutoff and k-meshes, with no correction. The electrons' responses are plain r²SCAN's. The spectrum is of independent electrons on a finer mesh, with the empty bands raised by HSE06's shift. Tauc's line is fitted where α is 30,000 to 200,000 per cm, and no gap is given where it ends well below the cells' lowest transitions. The index is at 633 nm, from ε∞ in a finite field, with that spectrum's dispersion.", "check_against_measurements": {"summary": "Against measurements on dense films and bulk glasses of oxides and oxynitrides, this method's mean error, and its root-mean-square error in a change, were: density 1% low and 5% (45 cases); Young's modulus 18% low and 21% (29 cases); index 1% high and 3% (34 cases); dielectric constant κ 3% low and 37% (76 cases); Tauc gap 13% low and 23% (31 cases, and 1 with no value). Over amorphous materials of all sorts, they were 1% high and 2% for 50 bond lengths, and 1% high and 13% for 53 coordination numbers. No formation energy or thermal conductivity was compared.", "properties": {"density": {"bar": "met", "least_change_taken_as_resolved": "12%"}, "Young's modulus": {"bar": "missed, with an error in a change of 21% (23% among films), against a bar of 11% and 64% for predicting no change", "least_change_taken_as_resolved": "26%"}, "refractive index": {"bar": "missed, with an error in a change of 4.1% among films, against a bar of 3.5% and 19% for predicting no change", "least_change_taken_as_resolved": "7%"}, "dielectric constant κ": {"bar": "missed, with an error in a change of 37% (45% among films), against a bar of 15% and 90% for predicting no change", "least_change_taken_as_resolved": "45%"}, "Tauc gap": {"bar": "missed, with an error in a change of 23%, against a bar of 9% and 39% for predicting no change", "least_change_taken_as_resolved": "26%"}, "mean bond length": {"bar": "missed, with an error in a change of 2.7% among films, against a bar of 2% and 22% for predicting no change", "least_change_taken_as_resolved": "4%"}, "mean coordination number": {"bar": "missed, with an error in a change of 13% (15% among films), against a bar of 10% and 69% for predicting no change", "least_change_taken_as_resolved": "17%"}}}, "atoms_in_the_cell": {"Al": 30, "O": 61, "Si": 8}, "density_g_per_cm3": 3.075, "youngs_modulus_gpa": 155.2, "mean_coordination": 4.553, "mean_bond_length_angstrom": 1.794, "formation_energy_ev_per_atom": -3.161, "static_dielectric_constant": 7.792, "refractive_index": 1.647, "tauc_gap_ev": 5.975, "bulk_modulus_gpa": 108.708, "shear_modulus_gpa": 61.487, "electronic_dielectric_constant": 2.676, "hse06_gap_between_levels_at_gamma_ev": 6.003, "failures": [], "structure_from_the_learned_potential": {"cubic_cell_side_angstrom": 10.277, "positions_angstrom": {"Al": [[2.023, 0.746, 5.523], [9.48, 7.259, 3.942], [7.749, 0.22, 0.108], [4.069, 3.332, 1.769], [4.452, 7.981, 1.435], [7.818, 1.181, 2.714], [9.139, 5.818, 1.097], [9.193, 3.114, 1.27], [9.831, 2.006, 4.606], [5.028, 0.57, 3.604], [10.025, 8.449, 9.628], [4.575, 8.061, 4.309], [5.282, 4.924, 4.349], [5.337, 6.779, 6.963], [3.171, 1.496, 8.504], [7.767, 9.184, 7.873], [5.604, 4.432, 9.122], [6.199, 1.78, 8.444], [9.569, 4.491, 6.032], [0.703, 2.246, 7.602], [5.988, 5.359, 1.338], [7.204, 8.273, 2.5], [2.196, 1.216, 2.809], [8.409, 1.462, 6.975], [8.418, 4.516, 3.431], [7.48, 7.075, 9.237], [4.199, 3.814, 6.821], [6.658, 2.794, 5.22], [1.245, 4.132, 3.248], [0.56, 8.302, 6.802]], "O": [[3.413, 7.7, 2.925], [8.014, 1.804, 1.008], [6.496, 5.818, 9.876], [2.477, 2.99, 2.53], [3.793, 6.979, 0.18], [7.006, 3.339, 8.982], [9.544, 8.735, 7.943], [9.853, 8.545, 5.354], [6.945, 4.379, 4.4], [5.497, 9.154, 3.287], [2.927, 4.914, 6.562], [1.025, 1.133, 4.097], [4.879, 3.454, 5.275], [4.004, 0.018, 8.033], [0.662, 4.07, 7.295], [6.857, 7.573, 7.579], [5.31, 5.108, 7.528], [8.54, 2.855, 5.669], [6.479, 1.508, 3.947], [5.946, 0.95, 10.01], [2.41, 1.942, 6.849], [1.5, 6.612, 1.189], [0.893, 6.605, 6.808], [4.874, 4.685, 2.685], [9.29, 2.511, 8.259], [7.489, 8.795, 9.661], [9.173, 5.654, 4.666], [10.218, 1.177, 6.359], [1.454, 8.112, 9.364], [7.831, 10.009, 6.278], [9.818, 10.073, 0.086], [2.032, 9.386, 6.486], [7.645, 4.84, 1.826], [0.369, 2.257, 0.943], [10.06, 4.651, 2.232], [5.13, 6.551, 5.105], [2.056, 5.565, 9.019], [7.732, 0.623, 8.501], [1.365, 1.251, 9.013], [4.713, 1.587, 2.075], [5.965, 7.125, 1.856], [8.543, 4.962, 7.505], [3.904, 7.603, 7.584], [0.451, 3.599, 4.723], [7.492, 9.878, 1.83], [2.277, 5.476, 3.476], [4.357, 9.555, 0.85], [4.891, 4.124, 0.41], [4.482, 9.137, 5.669], [8.72, 7.161, 2.27], [1.82, 0.248, 1.407], [8.813, 2.727, 3.121], [4.568, 2.755, 8.209], [3.492, 1.757, 10.244], [7.809, 8.27, 4.194], [9.165, 4.326, 10.146], [6.606, 1.929, 6.751], [3.358, 0.707, 4.162], [8.869, 0.45, 4.037], [0.824, 7.67, 3.462], [9.15, 6.907, 9.941]], "Si": [[4.6, 0.798, 0.599], [3.629, 9.086, 7.046], [1.967, 6.861, 2.759], [0.808, 0.872, 0.302], [1.689, 5.364, 7.44], [8.57, 9.461, 4.978], [8.545, 3.893, 8.705], [2.26, 6.853, 10.009]]}}, "structure_relaxed_by_dft": {"cubic_cell_side_angstrom": 10.277, "positions_angstrom": {"Al": [[2.008, 0.754, 5.526], [9.48, 7.263, 3.942], [7.751, 0.223, 0.108], [4.067, 3.334, 1.764], [4.459, 7.979, 1.435], [7.821, 1.185, 2.706], [9.135, 5.818, 1.099], [9.19, 3.121, 1.272], [9.828, 2.01, 4.6], [5.026, 0.572, 3.607], [10.027, 8.447, 9.629], [4.584, 8.06, 4.305], [5.282, 4.919, 4.349], [5.344, 6.777, 6.956], [3.172, 1.494, 8.503], [7.763, 9.185, 7.873], [5.603, 4.433, 9.119], [6.196, 1.781, 8.447], [9.568, 4.491, 6.028], [0.703, 2.244, 7.608], [5.985, 5.357, 1.338], [7.207, 8.274, 2.496], [2.202, 1.216, 2.81], [8.41, 1.46, 6.974], [8.421, 4.523, 3.431], [7.475, 7.081, 9.242], [4.197, 3.81, 6.821], [6.656, 2.789, 5.219], [1.245, 4.129, 3.247], [0.559, 8.309, 6.799]], "O": [[3.427, 7.691, 2.925], [8.015, 1.81, 1.001], [6.501, 5.815, 9.878], [2.475, 2.991, 2.526], [3.805, 6.981, 0.174], [7.002, 3.339, 8.979], [9.543, 8.734, 7.943], [9.856, 8.55, 5.352], [6.947, 4.372, 4.398], [5.5, 9.16, 3.285], [2.926, 4.911, 6.566], [1.022, 1.144, 4.089], [4.884, 3.449, 5.277], [4.007, 0.015, 8.034], [0.66, 4.065, 7.297], [6.855, 7.572, 7.58], [5.311, 5.106, 7.523], [8.538, 2.845, 5.667], [6.48, 1.508, 3.941], [5.946, 0.949, 10.011], [2.408, 1.94, 6.854], [1.52, 6.597, 1.196], [0.898, 6.613, 6.805], [4.877, 4.681, 2.685], [9.29, 2.507, 8.257], [7.484, 8.798, 9.661], [9.17, 5.66, 4.669], [10.228, 1.175, 6.355], [1.458, 8.113, 9.374], [7.835, 10.012, 6.279], [9.812, 10.074, 0.078], [2.03, 9.387, 6.491], [7.644, 4.838, 1.826], [0.365, 2.263, 0.938], [10.06, 4.655, 2.234], [5.141, 6.55, 5.104], [2.048, 5.561, 9.024], [7.733, 0.624, 8.504], [1.365, 1.25, 9.015], [4.707, 1.589, 2.079], [5.971, 7.123, 1.858], [8.542, 4.957, 7.497], [3.908, 7.594, 7.583], [0.44, 3.607, 4.722], [7.501, 9.881, 1.829], [2.275, 5.472, 3.495], [4.35, 9.554, 0.854], [4.886, 4.127, 0.406], [4.487, 9.132, 5.668], [8.717, 7.156, 2.274], [1.811, 0.243, 1.414], [8.814, 2.729, 3.117], [4.566, 2.756, 8.21], [3.489, 1.762, 10.243], [7.809, 8.272, 4.193], [9.16, 4.329, 10.147], [6.602, 1.926, 6.752], [3.357, 0.711, 4.169], [8.869, 0.456, 4.032], [0.825, 7.673, 3.459], [9.145, 6.91, 9.947]], "Si": [[4.596, 0.798, 0.601], [3.632, 9.081, 7.048], [1.976, 6.858, 2.768], [0.804, 0.873, 0.303], [1.684, 5.364, 7.44], [8.571, 9.465, 4.974], [8.543, 3.892, 8.706], [2.268, 6.849, 10.012]]}}, "run_times": ["melt and quench on the learned potential PET-MAD-S 1.6, 3 runs (99 atoms): 6,150 to 8,168 s each on 4 vCPUs (AMD EPYC).", "r²SCAN+rVV10 relaxation in VASP, 6 runs (99 atoms): 148 to 350 s each on 16 vCPUs (AMD EPYC, Intel Xeon).", "r²SCAN response to a field in VASP, 4 runs (99 atoms): 335 to 929 s each on 16 vCPUs (AMD EPYC, Intel Xeon).", "r²SCAN+rVV10 force constants in VASP, 4 runs (99 atoms): 301 to 531 s each on 16 vCPUs (AMD EPYC, Intel Xeon).", "r²SCAN+rVV10 elastic constants in VASP, with no result: 936 s on 16 vCPUs (AMD EPYC).", "HSE06 levels in VASP, 4 runs (99 atoms): 76 to 157 s each on 16 vCPUs (AMD EPYC, Intel Xeon).", "r²SCAN optical spectrum in VASP, 4 runs (99 atoms): 220 to 509 s each on 16 vCPUs (AMD EPYC, Intel Xeon).", "melt and quench on the learned potential PET-MAD-S 1.6 (with VASP's single points, to correct its pressure), 3 runs (99 atoms): 5,787 to 6,847 s each on 4 vCPUs (AMD EPYC).", "r²SCAN+rVV10 elastic constants in VASP, 5 runs (99 atoms): 764 to 857 s each on 16 vCPUs (AMD EPYC)."]}